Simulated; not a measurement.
{"formula": "BPI3Br3", "space_group": "Pnma", "property": "orbital make-up of the electronic states", "method": {"name": "r²SCAN+rVV10, with Löwdin's projections of the states", "program": "our DFT code", "known_error": "In our tests on 61 crystals, our DFT code and VASP agreed within 0.05 eV on a centre and 1 point on a share nine times in ten, but another choice of orbitals often changes a share by 10 to 60% of itself, and typically moves a centre by 0.1 eV, or by 0.3 for an early metal's d and 0.7 for a metal's p."}, "notes": ["Our DFT code projects the states on free atoms' orbitals, made orthogonal by Löwdin's method, and our own script averages over energy, so counts and shares are approximate.", "A shell's centre is the mean energy of the middle 80% of its filled states, over all its element's atoms, and its marks are the means around their 10% and 90% points. Its count includes its share of the bonds, so a formally empty shell has one too.", "Energies are from the valence-band top, and states are counted down to −17 eV. A shell may have gaps between its marks, so its centre is a mean and needn't be a level. Weight in a distant band can pull a mark far out, and the centre too.", "The shares of the highest filled and the lowest empty state are means over any states that are degenerate with them. Those within 0.3 eV can differ, since a flatter band nearby can outweigh that state.", "The rest of the states lies in shells that aren't named, such as most elements' outer s, or in no orbital, as between the atoms.", "These states are calculated without spin–orbit coupling, which would split Br 4p and I 5p.", "The remaining notes are on the crystal's structure and ground state.", "In a crystal of molecules, the gap in r²SCAN+rVV10 was typically 35 to 45% narrower than by G₀W₀ in our tests."], "values": {"filled_shells": {"B 2p": {"electrons_per_atom": 2.3, "centre_eV": null, "lower_mark_eV": null, "upper_mark_eV": -2.7}, "P 3p": {"electrons_per_atom": 3.0, "centre_eV": null, "lower_mark_eV": null, "upper_mark_eV": -2.4}, "I 5p": {"electrons_per_atom": 5.0, "centre_eV": -1.66, "lower_mark_eV": -4.7, "upper_mark_eV": -0.3}, "Br 4p": {"electrons_per_atom": 5.2, "centre_eV": -1.78, "lower_mark_eV": -4.7, "upper_mark_eV": -0.4}}, "shares_within_0.3_eV_of_the_valence_band_top_percent": {"I 5p": 61, "Br 4p": 38, "the rest": 1}, "shares_within_0.3_eV_of_the_conduction_band_bottom_percent": {"I 5p": 55, "P 3p": 14, "Br 4p": 6, "B 2p": 2, "the rest": 23}, "shares_of_the_highest_filled_state_percent": {"I 5p": 56, "Br 4p": 44}, "shares_of_the_lowest_empty_state_percent": {"I 5p": 56, "P 3p": 13, "Br 4p": 5, "B 2p": 1, "the rest": 24}}, "structure": {"cell": {"a": 12.673, "b": 11.398, "c": 7.353}, "sites": [["B", "4c", 0.101, 0.25, 0.2447], ["P", "4c", 0.1396, 0.25, 0.5104], ["I", "4c", 0.4843, 0.25, 0.8009], ["I", "8d", 0.2417, 0.0788, 0.5893], ["Br", "4c", 0.2386, 0.25, 0.1126], ["Br", "8d", 0.0186, 0.1031, 0.2087]], "relaxed_in": "r²SCAN+rVV10", "starting_structure": "a measured one from the Crystallography Open Database"}, "ground_state": {"method": "r²SCAN+rVV10", "program": "our DFT code", "energy_above_hull_meV_per_atom": 0, "magnetic_order": "none"}, "notes_on_the_results": {"notes": ["Part of B 2p lies far down, among the s bands, which pull its lower mark down to −14.3 eV, and can pull its centre too, which comes out at −6.45 eV, so neither is given as a value.", "Part of P 3p lies far down, among the s bands, which pull its lower mark down to −12.2 eV, and can pull its centre too, which comes out at −5.46 eV, so neither is given as a value."]}, "run_times": {"this_property": ["Our DFT code, r²SCAN+rVV10 single point with density of states (32 atoms, 36 k-points, 200-point k-mesh for the density of states): 1.8 min on 16 vCPUs (Intel Xeon)."]}}